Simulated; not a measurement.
{"formula": "LaMgPt4", "space_group": "F-43m", "property": "electron–phonon coupling and superconductivity", "method": {"name": "Harmonic phonons and their coupling to the electrons by linear response in PBEsol, with spin–orbit coupling, and then the isotropic Eliashberg equations, with an assumed μ* of 0.13, the conventional value (arXiv:cond-mat/9604124), which we take at the phonons' root mean square energy", "program": "dft", "known_error": "In our tests on 11 heavy superconductors it gave 0.4 to 3.4 times the measured transition temperatures, and typically 0.8 times."}, "notes": ["The mesh of phonons stands for a supercell 13 Å wide. The electrons' smearing of 0.4 eV, with which the phonons were calculated, can hide a weak charge-density wave. For the sums over the Fermi surface, the phonons and their coupling were interpolated onto a much denser mesh.", "Our own script gets the gap at 0 K, which is Δ and not 2Δ, from the isotropic transition by Mitrović's fit, the coherence length from that gap, and the penetration depth from λ and the plasma energy, as means over directions for a crystal without defects.", "It's in PBEsol since we don't run r²SCAN's linear response with spin–orbit coupling."], "caution": "Some of these results are doubtful; see the notes after them.", "values": {"electron_phonon_coupling_lambda": 0.53, "lambda_by_the_element_that_moves": {"La": 0.06, "Mg": 0.03, "Pt": 0.43}, "three_lowest_branches_share_of_lambda_percent": 49, "most_strongly_coupled_share_of_the_zone_that_gives_half_of_lambda_percent": 41, "superconducting_temperature_K": 0.75, "superconducting_temperature_at_other_mu_star_K": {"0.10": 1.2, "0.16": 0.42}, "superconducting_temperature_anisotropic_K": 0.83, "superconducting_temperature_by_mcmillans_formula_K": 0.86, "superconducting_temperature_by_allen_and_dynes_formula_K": 0.87, "superconducting_gap_meV": 0.11, "london_penetration_depth_nm": 65, "coherence_length_nm": 500, "sommerfeld_coefficient_with_phonon_enhancement_mJ_per_K2_per_mol_of_formula_units": 12, "states_of_both_spins_at_fermi_level_per_eV_per_atom": 0.56, "plasma_energy_eV": 3.7, "root_mean_square_fermi_speed_1e6_m_per_s": 0.42, "coupling_weighted_logarithmic_mean_phonon_energy_meV": 7.9, "coupling_weighted_root_mean_square_phonon_energy_meV": 10, "lambda_times_mean_square_phonon_energy_meV2": 56, "phonon_energy_below_which_half_of_lambda_lies_meV": 7.3, "highest_phonon_energy_meV": 29}, "structure": {"cell": {"a": 7.652}, "sites": [["La", "4a", 0, 0, 0], ["Mg", "4c", 0.25, 0.25, 0.25], ["Pt", "16e", 0.624, 0.624, 0.624]], "relaxed_in": "r²SCAN", "starting_structure": "a calculated one from the Alexandria database"}, "ground_state": {"method": "r²SCAN", "program": "dft", "energy_above_hull_meV_per_atom": 22, "magnetic_order": "none"}, "notes_on_the_results": {"notes": ["The values aren't for the structure given, but for the one to which it relaxes again in PBEsol without spin–orbit coupling, where its volume is 2.0% smaller.", "The anisotropic transition temperature is from equations that let the gap vary over the Fermi surface, and follow the density of states away from the Fermi level. At a quarter of that temperature, the middle 90% of the states at the Fermi level have gaps of 0.097 to 0.160 meV, a spread of 53% of their mean. With a transition under 1 K, that spread is unsure, and isn't among the values.", "With an eighth of the points on the mesh for the Fermi surface, λ comes out 2% lower, and the transition within 0.1 K. The full mesh's density of states is within 3% of the converged one. The phonons' own mesh wasn't refined. At q = (0.5, 0.5, 0.5) in the reciprocal axes of the cell that is given, where a distortion would double the primitive cell, the phonons are merely interpolated, so an instability there could be missed.", "The remaining notes are on the crystal's structure and ground state.", "Spin–orbit coupling takes the ground state's density of states at the Fermi level from 0.40 to 0.56 per eV per atom. So large a change may come from a sharp peak, and is then unreliable."]}, "run_times": {"this_property": ["PBEsol single point, 2 runs (6 atoms): 6 s (9×9×9 k-mesh) and 11 s (5×5×5 k-mesh) on 4 vCPUs (Intel Xeon).", "PBEsol relaxation (6 atoms, 7×7×7 k-mesh, 5 steps): 13 s on 4 vCPUs (Intel Xeon).", "PBEsol+SOC DFPT electron–phonon coupling with its ground state, Boltzmann resistivity and Eliashberg equations (6 atoms, 432 k-points, 16-point q-mesh, 8,192-point fine k- and q-mesh): 36 min on 60 vCPUs (Intel Xeon).", "Together these used 36 vCPU-hours."]}}